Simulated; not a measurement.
{"formula": "ZrTeS4", "space_group": "Pmn2_1", "property": "spin–orbit splittings at the band edges", "method": {"name": "r²SCAN with spin–orbit coupling", "program": "dft", "known_error": "In our tests on 11 semiconductors with no atom heavier than tellurium, r²SCAN's split-off energies were typically 5% under the measured ones (in Carrier and Wei, arXiv:cond-mat/0403409), while its gaps are usually too narrow, and its spin splittings have had only one test against measurement (Sakano et al., arXiv:1205.3005)."}, "notes": ["The bands, and so the gap, were made self-consistent with spin–orbit coupling, with no atom moved.", "Coordinates of k are in the reciprocal axes of the conventional cell.", "The remaining notes are on the crystal's structure and ground state.", "The gap in r²SCAN+rVV10 is typically 20 to 30% too narrow, by our tests."], "caution": "The crystal's structure or ground state is in some doubt; see the notes after the results.", "values": {"r²SCAN_gap_without_the_coupling_eV": 1.34, "r²SCAN_gap_with_the_coupling_eV": 1.24, "valence_top_at": "zone-boundary point k = (0, 0.5, 0)", "conduction_bottom_at": "zone-boundary point k = (0, 0.5, 0)", "valence_spin_splitting_meV": 0, "valence_spin_splitting_coefficient_α_eV_Å": "under 0.05", "conduction_spin_splitting_meV": 0, "conduction_spin_splitting_coefficient_α_eV_Å": 0.16}, "structure": {"cell": {"a": 3.726, "b": 6.572, "c": 11.794}, "sites": [["Zr", "2a", 0, 0.0858, 0], ["Te", "2a", 0, 0.4154, 0.5008], ["S", "2a", 0, 0.0768, 0.3793], ["S", "2a", 0, 0.4085, 0.8753], ["S", "2a", 0, 0.7638, 0.1257], ["S", "2a", 0, 0.75, 0.6214]], "relaxed_in": "r²SCAN+rVV10", "starting_structure": "a calculated one from the Open Quantum Materials Database"}, "ground_state": {"method": "r²SCAN+rVV10", "program": "dft", "energy_above_hull_meV_per_atom": 106, "magnetic_order": "none"}, "notes_on_the_results": {"notes": ["Without the coupling, neither edge is a threefold level that lies clear of the other bands, so no split-off energy is given.", "Spins at the valence edge: the band's two branches lie within 1 meV of each other. Near the zone-boundary point k = (0, 0.5, 0) they have no splitting that is linear in k, or one with a coefficient under 0.05 eV Å. The fit gives about 0.029, which is too small to be resolved here.", "Spins at the conduction edge: the band's two branches lie within 1 meV of each other. Near the zone-boundary point k = (0, 0.5, 0) they part by 2αk, with a linear coefficient α of 0.16 eV Å across [0 0 1] and next to nothing along it. The spins circle round the point at right angles to k, in Rashba's pattern. Their component along any one axis makes up at most 56% of their squared length, with each direction of k weighted by its splitting squared. Rashba's pattern makes up 100% of the spins' squared length, with the same weights.", "The remaining notes are on the crystal's structure and ground state.", "The crystal's relaxation moved far from the starting structure."]}, "run_times": {"this_property": ["r²SCAN single point, 2 runs (12 atoms): 9 s (30 k-points) and 21 s (150 k-points) on 4 vCPUs (Intel Xeon).", "r²SCAN single point with band energies (12 atoms, 30 k-points, bands at 68 k-points): 11 s on 16 vCPUs (AMD EPYC).", "r²SCAN single point with band energies, 2 runs (12 atoms, 30 k-points): 15 s (bands at 23 k-points) and 20 s (bands at 20 k-points) on 4 vCPUs (Intel Xeon).", "r²SCAN+SOC single point with band energies (12 atoms, 30 k-points, with a search for the band edges over many further k-points): 43 s on 16 vCPUs (AMD EPYC).", "Together these used 19 vCPU-minutes."]}}